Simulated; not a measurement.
{"subject": "A step of wet etching: the Si–N bond of Si(OH)₃–NHSiH₃, attacked in water by H₃PO₄, with 1 further water molecule", "context": "The cluster is a free molecule that stands for one site of silicon nitride, with no lattice to hold it. The etchant is met in hot phosphoric acid. Clusters and etchants are crossed systematically, so this needn't be a workable etch, and one step's rate isn't a film's etch rate.", "cluster_smiles": "O[Si:1](O)(O)[NH:2][SiH3]", "etchant_smiles": "[OH:3]P(O)(O)=O", "numbered_atoms": "1 is the centre, 2 leaves it, and 3 or an atom like it attacks. Protons on N, O, S and halogens are free to move, so the names are of the starting forms.", "total_charge": 0, "method": {"search": "A learned potential (OrbMol-v2), with a correction for the solvent that we fitted to DFT, searched at random for the complexes, intermediates and saddles, with protons passing directly or by way of the other molecules. It kept only paths on which the named etchant breaks the named bond, though a water may bind the centre too, and which leave the cluster's other bonds whole. So an attack by another of the molecules, on another bond or on a capping group may be faster. Most of that search ran on a quicker network that we taught to copy the potential, which then refined the lowest. All structures are closed shells, so no path by way of radicals, or of the solid's own electrons and holes, was searched.", "structures_and_vibrations": "B3LYP-D4 in PySCF, in a C-PCM continuum of water with SMD's radii (but at least 2 Å for metals), then converged the lowest candidates, followed each saddle downhill to both its ends by relaxations in short steps, and gave the vibrations, by differences of its forces. Its basis is def2-SVP on H to F, and def2-TZVP on heavier atoms without the main groups' f functions, with diffuse functions on N, chalcogens and halogens. Every structure, vibration and energy here is from DFT or beyond. ", "energies": "Final energies are single points by PySCF, in the def2-TZVPD basis with density fitting, in SMD's continuum of water at 25 °C, with SMD18's radii for Br and I and at least 2 Å for each metal. Elements past Kr have def2's scalar-relativistic core potentials, and there is no other relativity, no spin–orbit coupling and no counterpoise correction. The second continuum is C-PCM, with 1.2 times the van der Waals radii (1.32 Å for H, and at least 2.4 Å for metals) and no surface tensions. The values in a vacuum are on the same structures. There most ions with two or more negative charges don't bind their last electrons, which only the basis holds in. CCSD(T) is a composite estimate of its basis limit in a vacuum, with ωB97M-V's solvation energy added: Hartree–Fock in quadruple zeta, MP2's correlation extrapolated from triple and quadruple zeta (both by PySCF), and Psi4's DLPNO-CCSD(T) less its local MP2 in triple zeta, with its normal cut-offs, but for a tight one on pairs and looser ones on triples. The bases are jun-cc-pV(n+d)Z for H, B to F and Al to Cl, cc-pwCVnZ for the d block, and aug-cc-pwCVnZ less its highest diffuse shell for the heavier p block, with core potentials from Cu on. The d block's outer cores and the heavier p block's d shells are correlated, and other cores are frozen. On 14 small reactions of ours, the local approximation was 0.014 eV (0.6% of their mean size) from canonical CCSD(T) on average, and at most 0.04 eV (3%), and bound every complex a little too weakly.", "charges_and_bond_orders": "Charges, Wiberg's bond orders (both in intrinsic atomic orbitals) and frontier levels are ωB97M-V's in SMD. Atoms are numbered by their lines in that point's own structure, and angles are in degrees.", "free_energies": "A free energy adds to each method's energy the zero-point and thermal terms of a rigid rotor and harmonic oscillator, with Grimme's free-rotor entropy for soft modes, at 1 mol/L. Each state is the lowest arrangement that was found for it, with no symmetry number or entropy of conformers, so values are for one bond. Changes of conformer and of hydrogen bonds, the moves of protons away from an intermediate's centre or within the reactants' and products' complexes, and a metal's uptake of water are all taken to be fast.", "barriers_and_rates": "The barrier is the largest rise in free energy along the path, from the separate reactants, their complex, or any intermediate that is reached before that rise's top. B3LYP-D4, with estimated thermal terms, judges which minima off the path are so reached. But where such a minimum seemed deep enough to raise the barrier, and its way in lay within about 30 kJ/mol of that top, ωB97M-V at 25 °C settles it for all methods. Every method's barrier is along the path that is lowest by ωB97M-V, which needn't be its own lowest. Rates are Eyring's, with no tunnelling or recrossing. The continuum is that of pure water at 25 °C at every temperature, which is a rough stand-in for a hot or concentrated bath, and its own entropy is counted in the energy. Bringing molecules together costs a gas's entropy here, so a barrier from the separate reactants probably grows too fast with temperature, by roughly 15 kJ/mol in 100 K, and these rates give no reliable activation energy."}, "known_errors": "These calculations missed their check against measurements, in every method. On 31 measured rates of molecules in water, ωB97M-V's barriers are 13 kJ/mol (17%) off on average, which is over a hundredfold in rate. It orders 49 of 53 clearly different pairs of molecules' rates rightly, but its differences are about as far off as the measured ones are large. Against 19 etch rates of Si, Ge and their compounds, each taken as one site's barrier, it's 27 kJ/mol (30%) off, and orders only 16 of 21 clear pairs rightly, so it doesn't predict selectivities. Its 22 activation energies are 30 kJ/mol (51%) too low on average. No molecule tested an oxidation, fluoride's attack on Si, or any bond of Si or Ge but Si–O, and nothing tested HfO₂, ZrO₂, a low-k film or any III–V compound but AlN. For Si–N bonds, ωB97M-V's barriers are 38 kJ/mol (40%) too low on average against six etch rates of silicon nitride, and they wrongly make it faster than silica in dilute HF. In our own tests, three new searches in place of the one, with an earlier and less thorough way of following them up, moved 102 barriers by 4 kJ/mol (6%) on average, 13 of them by over 10, and by at most 26. Converging and vibrating the structures again in a triple-zeta basis on every atom moved 21 smaller cases' barriers by 1.2 kJ/mol (1.4%) on average, and by at most 4. The forces leave out the grid's response. Adding it, on a finer grid, moved 34 structures' free energies by 0.3 kJ/mol on average (0.4% of a typical barrier), and by at most 3.", "separate_reactants": {"about": "The zero of every level is the cluster alone at 1 mol/L, and the etchant together with its waters at 1 mol/L, each in the continuum.", "cluster": {"centre": "Si2", "centre's_charge": 1.91, "centre's_neighbours": [{"atoms": "Si2–N5", "group": "NH(Si), which leaves", "length_ang": 1.702, "bond_order": 0.78, "charge": -1.22, "hydrogen_bonds_accepted": 0}, {"atoms": "Si2–O1", "group": "OH", "length_ang": 1.643, "bond_order": 0.74, "charge": -0.91, "hydrogen_bonds_accepted": 0, "angle_from_the_leaving_atom": 114}, {"atoms": "Si2–O3", "group": "OH", "length_ang": 1.643, "bond_order": 0.74, "charge": -0.91, "hydrogen_bonds_accepted": 0, "angle_from_the_leaving_atom": 103}, {"atoms": "Si2–O4", "group": "OH", "length_ang": 1.643, "bond_order": 0.74, "charge": -0.91, "hydrogen_bonds_accepted": 0, "angle_from_the_leaving_atom": 115}], "highest_filled_eV": -9.897, "lowest_empty_eV": 0.642}, "etchant_with_its_waters": {"molecules": "H₃PO₄ + H₂O", "highest_filled_eV": -11.222}}, "mechanism": "associative: the centre takes a new group, and the bond breaks afterwards", "lowest_path_found": [{"point": "the reactants' complex", "molecules": "Si₂H₈NO₃⁺ + H₂PO₄⁻ + H₂O", "free_energy_at_25_C_kJ_per_mol": {"ωB97M-V": 18.4, "PBE0-D3(BJ)": 7.1, "r²SCAN-D4": 7.7, "LC-ωPBE-D3(BJ)": 13.9, "ωB97M-V in C-PCM": 21.3}, "energy_without_thermal_terms_by_ωB97M-V_kJ_per_mol": -46.6, "centre": "Si2", "centre's_charge": 1.93, "centre's_neighbours": [{"atoms": "Si2–N5", "group": "NH₂(Si), which leaves", "length_ang": 1.829, "bond_order": 0.54, "charge": -0.99, "hydrogen_bonds_accepted": 0}, {"atoms": "Si2–O1", "group": "OH", "length_ang": 1.612, "bond_order": 0.8, "charge": -0.92, "hydrogen_bonds_accepted": 0, "angle_from_the_leaving_atom": 105}, {"atoms": "Si2–O3", "group": "OH", "length_ang": 1.621, "bond_order": 0.79, "charge": -0.9, "hydrogen_bonds_accepted": 0, "angle_from_the_leaving_atom": 107}, {"atoms": "Si2–O4", "group": "OH", "length_ang": 1.606, "bond_order": 0.84, "charge": -0.94, "hydrogen_bonds_accepted": 0, "angle_from_the_leaving_atom": 107}], "imaginary_modes_counted_as_real_per_cm": ["14i"]}, {"point": "saddle 1", "what": "Between the two ends of its descents, Si2–O11 forms.", "unstable_mode_per_cm": "53i", "that_mode_mostly_changes": ["Si2–O11"], "free_energy_at_25_C_kJ_per_mol": {"ωB97M-V": 34.2, "PBE0-D3(BJ)": 32.2, "r²SCAN-D4": 28.8, "LC-ωPBE-D3(BJ)": 34.8, "ωB97M-V in C-PCM": 38.2}, "energy_without_thermal_terms_by_ωB97M-V_kJ_per_mol": -37.4, "centre": "Si2", "centre's_charge": 1.9, "centre's_neighbours": [{"atoms": "Si2–N5", "group": "NH₂(Si), which leaves", "length_ang": 1.848, "bond_order": 0.54, "charge": -0.94, "hydrogen_bonds_accepted": 0}, {"atoms": "Si2–O1", "group": "OH", "length_ang": 1.631, "bond_order": 0.77, "charge": -0.91, "hydrogen_bonds_accepted": 0, "angle_from_the_leaving_atom": 99}, {"atoms": "Si2–O3", "group": "OH", "length_ang": 1.612, "bond_order": 0.82, "charge": -0.93, "hydrogen_bonds_accepted": 0, "angle_from_the_leaving_atom": 100}, {"atoms": "Si2–O4", "group": "OH", "length_ang": 1.617, "bond_order": 0.79, "charge": -0.92, "hydrogen_bonds_accepted": 0, "angle_from_the_leaving_atom": 99}, {"atoms": "Si2–O11", "group": "O(P)", "length_ang": 2.716, "bond_order": 0.1, "charge": -1.08, "hydrogen_bonds_accepted": 0, "angle_from_the_leaving_atom": 170}]}, {"point": "intermediate 1", "what": "an adduct", "molecules": "Si₂H₁₀PNO₇ + H₂O", "free_energy_at_25_C_kJ_per_mol": {"ωB97M-V": -7.4, "PBE0-D3(BJ)": -6.5, "r²SCAN-D4": -9.2, "LC-ωPBE-D3(BJ)": -8.1, "ωB97M-V in C-PCM": -7.4}, "energy_without_thermal_terms_by_ωB97M-V_kJ_per_mol": -82.8, "centre": "Si2", "centre's_charge": 1.85, "centre's_neighbours": [{"atoms": "Si2–N5", "group": "NH₂(Si), which leaves", "length_ang": 1.98, "bond_order": 0.41, "charge": -0.94, "hydrogen_bonds_accepted": 0}, {"atoms": "Si2–O1", "group": "OH", "length_ang": 1.666, "bond_order": 0.71, "charge": -0.92, "hydrogen_bonds_accepted": 0, "angle_from_the_leaving_atom": 87}, {"atoms": "Si2–O3", "group": "OH", "length_ang": 1.659, "bond_order": 0.73, "charge": -0.93, "hydrogen_bonds_accepted": 0, "angle_from_the_leaving_atom": 87}, {"atoms": "Si2–O4", "group": "OH", "length_ang": 1.657, "bond_order": 0.72, "charge": -0.92, "hydrogen_bonds_accepted": 0, "angle_from_the_leaving_atom": 87}, {"atoms": "Si2–O11", "group": "O(P)", "length_ang": 1.813, "bond_order": 0.5, "charge": -0.98, "hydrogen_bonds_accepted": 0, "angle_from_the_leaving_atom": 177}]}, {"point": "saddle 2", "what": "Between the two ends of its descents, Si2–N5 breaks.", "unstable_mode_per_cm": "124i", "that_mode_mostly_changes": ["Si2–N5"], "free_energy_at_25_C_kJ_per_mol": {"ωB97M-V": 12.1, "PBE0-D3(BJ)": 13.1, "r²SCAN-D4": 9.8, "LC-ωPBE-D3(BJ)": 14.8, "ωB97M-V in C-PCM": 11.7}, "energy_without_thermal_terms_by_ωB97M-V_kJ_per_mol": -56.0, "centre": "Si2", "centre's_charge": 1.91, "centre's_neighbours": [{"atoms": "Si2–N5", "group": "NH₂(Si), which leaves", "length_ang": 2.532, "bond_order": 0.18, "charge": -0.99, "hydrogen_bonds_accepted": 0}, {"atoms": "Si2–O1", "group": "OH", "length_ang": 1.632, "bond_order": 0.77, "charge": -0.9, "hydrogen_bonds_accepted": 0, "angle_from_the_leaving_atom": 83}, {"atoms": "Si2–O3", "group": "OH", "length_ang": 1.629, "bond_order": 0.76, "charge": -0.91, "hydrogen_bonds_accepted": 0, "angle_from_the_leaving_atom": 79}, {"atoms": "Si2–O4", "group": "OH", "length_ang": 1.652, "bond_order": 0.71, "charge": -0.88, "hydrogen_bonds_accepted": 1, "angle_from_the_leaving_atom": 83}, {"atoms": "Si2–O7", "group": "O(P)", "length_ang": 1.703, "bond_order": 0.59, "charge": -0.98, "hydrogen_bonds_accepted": 0, "angle_from_the_leaving_atom": 178}]}, {"point": "the products' complex", "molecules": "SiH₄PO₇⁻ + SiH₆N⁺ + H₂O", "free_energy_at_25_C_kJ_per_mol": {"ωB97M-V": -36.6, "PBE0-D3(BJ)": -44.7, "r²SCAN-D4": -45.8, "LC-ωPBE-D3(BJ)": -40.2, "ωB97M-V in C-PCM": -34.5}, "energy_without_thermal_terms_by_ωB97M-V_kJ_per_mol": -102.9, "centre": "Si2", "centre's_charge": 1.95, "centre's_neighbours": [{"atoms": "Si2–N5", "group": "NH₃(Si), which leaves", "length_ang": 3.799, "bond_order": 0, "charge": -0.8, "hydrogen_bonds_accepted": 0}, {"atoms": "Si2–O1", "group": "OH", "length_ang": 1.646, "bond_order": 0.72, "charge": -0.9, "hydrogen_bonds_accepted": 1}, {"atoms": "Si2–O3", "group": "OH", "length_ang": 1.613, "bond_order": 0.81, "charge": -0.94, "hydrogen_bonds_accepted": 0}, {"atoms": "Si2–O4", "group": "OH", "length_ang": 1.63, "bond_order": 0.76, "charge": -0.91, "hydrogen_bonds_accepted": 0}, {"atoms": "Si2–O10", "group": "O(P)", "length_ang": 1.639, "bond_order": 0.68, "charge": -0.99, "hydrogen_bonds_accepted": 0}]}], "barrier": {"at_25_C_kJ_per_mol": {"ωB97M-V": 34.2, "PBE0-D3(BJ)": 32.2, "r²SCAN-D4": 28.8, "LC-ωPBE-D3(BJ)": 34.8, "ωB97M-V in C-PCM": 38.2}, "range_over_the_methods_kJ_per_mol": 9.4, "that_range_as_percent_of_ωB97M-V's_barrier": 27, "by_ωB97M-V_it_runs": "from the separate reactants to saddle 1", "its_parts_by_ωB97M-V_kJ_per_mol": {"energy_in_a_vacuum": 3.0, "the_continuum": -40.4, "zero_point_energy": 15.7, "thermal_enthalpy": -4.0, "minus_T_times_entropy": 60.0}, "the_same_rise_by_the_structures'_B3LYP-D4_kJ_per_mol": 25.2}, "rates": [{"celsius": 25, "barrier_by_ωB97M-V_kJ_per_mol": 34.2, "log10_of_the_rate_per_second_with_1_mol_per_L_of_etchant": {"ωB97M-V": 6.8, "PBE0-D3(BJ)": 7.2, "r²SCAN-D4": 7.7, "LC-ωPBE-D3(BJ)": 6.7, "ωB97M-V in C-PCM": 6.1}, "log10_of_the_dilute_rate_constant_from_the_separate_reactants_by_ωB97M-V_L_per_mol_s": 6.8}, {"celsius": 80, "barrier_by_ωB97M-V_kJ_per_mol": 45.4, "log10_of_the_rate_per_second_with_1_mol_per_L_of_etchant": {"ωB97M-V": 6.2, "PBE0-D3(BJ)": 6.5, "r²SCAN-D4": 6.9, "LC-ωPBE-D3(BJ)": 6.1, "ωB97M-V in C-PCM": 5.6}}, {"celsius": 160, "barrier_by_ωB97M-V_kJ_per_mol": 61.7, "log10_of_the_rate_per_second_with_1_mol_per_L_of_etchant": {"ωB97M-V": 5.5, "PBE0-D3(BJ)": 5.8, "r²SCAN-D4": 6.2, "LC-ωPBE-D3(BJ)": 5.4, "ωB97M-V in C-PCM": 5.0}}], "net_reaction": {"about": "That bond's reaction with the neutral reagent, between separate molecules in the continuum with no explicit water, each at 1 mol/L but for water, which is pure. Against eight measured equilibria, ωB97M-V's net reactions are 28 kJ/mol (109%) too favourable for the four in which HF replaces a borate's OH, and 6 (47%) off on average for the rest.", "smiles": "O=P(O)(O)O + O[Si](O)(O)N[SiH3] >> N[SiH3] + O=P(O)(O)O[Si](O)(O)O", "free_energy_at_25_C_kJ_per_mol": {"ωB97M-V": -30.0, "PBE0-D3(BJ)": -28.2, "r²SCAN-D4": -32.0, "LC-ωPBE-D3(BJ)": -28.0, "CCSD(T)": -30.6, "ωB97M-V in C-PCM": -35.9}, "energy_without_thermal_terms_by_ωB97M-V_kJ_per_mol": -33.7}, "other_saddles_or_held_points": {"about": "These are the structures' own B3LYP-D4 energies, with no thermal terms, above the reactants' complex. None is on the paths above.", "list": [{"between": ["the reactants' complex", "an adduct"], "is_a_saddle": true, "energy_kJ_per_mol": 45.7, "changing_bonds_ang": ["Si–O 2.25"]}, {"between": ["intermediate 1", "an adduct"], "is_a_saddle": true, "energy_kJ_per_mol": 51.6, "changing_bonds_ang": ["O–H 1.31", "O–H 2.22", "O–H 1.13"]}]}, "starts_in_the_search": 10720, "series": ["Si–NHSiH₃, with NH₂ or OH on the centre, in which what changes is the number of OH groups on the centre", "Si–NHSiH₃, with OH or F on the centre, in which what changes is the number of F groups on the centre", "Si(OH)–NHSiH₃, with OH or NHSiH₃ on the centre, in which what changes is the number of NHSiH₃ groups on the centre", "Si(OH)₃ bound to N, in which what changes is the group that leaves", "Si(OH)₃ bound to SiH₃ through a bridge, in which what changes is the bridge", "Si(OH)₃–NHSiH₃ with each etchant"], "structures_ang": {"the separate cluster": ["O 0.000 -0.064 -2.437", "Si -0.489 0.270 -0.905", "O 0.130 1.678 -0.326", "O -2.114 0.338 -1.137", "N 0.019 -0.865 0.258", "Si 0.918 -0.615 1.723", "H 0.947 -0.204 -2.588", "H -0.049 2.507 -0.793", "H -2.675 0.465 -0.358", "H -0.240 -1.836 0.075", "H 2.266 -0.049 1.460", "H 1.068 -1.937 2.377", "H 0.219 0.311 2.650"], "the reactants' complex": ["O 1.991 -0.381 -0.558", "Si 1.521 -0.665 0.958", "O 2.626 -1.671 1.585", "O 1.224 0.594 1.908", "N -0.043 -1.601 0.796", "Si -0.227 -2.730 -0.631", "O -1.608 2.080 -1.195", "P -1.770 1.657 0.337", "O -3.153 2.370 0.719", "O -2.019 0.180 0.468", "O -0.625 2.219 1.141", "O 0.867 1.503 -2.112", "H 1.577 0.324 -1.123", "H -0.845 -0.887 0.720", "H 0.503 1.261 1.647", "H -0.233 -2.108 1.674", "H -0.421 -1.864 -1.806", "H 1.006 -3.536 -0.715", "H -1.413 -3.558 -0.341", "H -0.702 1.885 -1.561", "H -3.116 3.342 0.725", "H 2.601 -1.916 2.523", "H 1.416 2.305 -2.126", "H 0.843 1.197 -3.035"], "saddle 1": ["O 0.319 0.149 2.416", "Si 0.448 -0.535 0.941", "O -0.773 -1.452 0.425", "O 1.273 0.294 -0.174", "N 1.700 -1.837 1.333", "Si 2.706 -2.491 -0.069", "O -2.341 2.137 -1.440", "P -2.527 1.303 -0.087", "O -3.855 1.967 0.522", "O -2.878 -0.133 -0.377", "O -1.331 1.512 0.799", "O 0.211 1.731 -2.220", "H -0.348 0.863 2.400", "H 1.216 -2.621 1.798", "H 0.841 0.829 -0.887", "H 2.340 -1.477 2.058", "H 1.770 -2.689 -1.189", "H 3.739 -1.479 -0.335", "H 3.274 -3.762 0.421", "H -1.419 2.043 -1.803", "H -3.749 2.896 0.789", "H -1.624 -1.016 0.103", "H 0.723 2.542 -2.376", "H 0.283 1.225 -3.047"], "intermediate 1": ["O 0.350 0.270 2.423", "Si 0.185 -0.323 0.875", "O -0.806 -1.622 0.593", "O 1.209 0.201 -0.317", "N 1.595 -1.629 1.350", "Si 2.429 -2.447 -0.028", "O -2.242 1.897 -1.499", "P -2.431 0.989 -0.224", "O -3.443 1.810 0.687", "O -3.034 -0.343 -0.496", "O -1.070 0.928 0.490", "O 0.272 2.008 -2.259", "H -0.254 0.997 2.634", "H 1.177 -2.321 1.983", "H 0.867 0.866 -0.950", "H 2.292 -1.140 1.925", "H 1.458 -2.684 -1.110", "H 3.550 -1.587 -0.449", "H 2.943 -3.738 0.485", "H -1.296 1.956 -1.839", "H -3.176 2.725 0.884", "H -1.686 -1.404 0.218", "H 0.656 2.899 -2.216", "H 0.457 1.692 -3.159"], "saddle 2": ["O 0.672 0.314 -2.533", "Si 0.141 0.260 -0.990", "O 0.453 -1.088 -0.132", "O -0.026 1.683 -0.166", "N 2.594 0.585 -0.452", "Si 2.971 0.025 1.179", "O -1.512 0.086 -1.359", "P -2.922 0.475 -0.815", "O -2.654 1.568 0.306", "O -3.497 -0.788 -0.073", "O -3.872 0.926 -1.851", "O -1.659 -2.064 1.340", "H 1.615 0.429 -2.708", "H -0.296 -1.486 0.372", "H 0.720 2.110 0.274", "H 2.850 1.563 -0.623", "H 4.260 0.594 1.654", "H 1.902 0.478 2.097", "H 3.076 -1.448 1.160", "H 3.097 0.037 -1.157", "H -1.702 1.847 0.340", "H -2.846 -1.275 0.515", "H -1.771 -3.029 1.349", "H -1.593 -1.804 2.274"], "the products' complex": ["O 1.632 0.617 0.234", "Si 1.182 -0.919 0.621", "O 1.518 -1.344 2.140", "O 1.944 -2.028 -0.299", "N -0.038 1.740 -1.803", "Si 0.325 0.737 -3.283", "O -2.174 0.683 -0.525", "P -1.841 -0.255 0.596", "O -1.847 0.270 1.998", "O -0.421 -0.935 0.281", "O -2.850 -1.494 0.443", "O -0.176 -0.444 3.959", "H 2.555 0.887 0.353", "H 0.942 -0.997 2.884", "H 1.944 -1.920 -1.262", "H 0.699 1.621 -1.079", "H 0.514 -0.636 -2.779", "H -0.851 0.867 -4.162", "H 1.552 1.295 -3.880", "H -2.816 -2.124 1.183", "H -0.852 -0.140 3.296", "H -0.935 1.413 -1.330", "H -0.130 2.746 -1.998", "H 0.123 0.360 4.411"]}, "run_times": ["search by a learned potential (OrbMol-v2) plus a model of solvation (24 atoms): 618 s on 32 vCPUs (Intel Xeon).", "convergence of saddles, with the descents to their ends, by B3LYP-D4 in C-PCM water, in PySCF, 4 runs (24 atoms): 512 to 956 s each on 8 vCPUs (AMD EPYC, Intel Xeon).", "relaxation of the lowest candidates by B3LYP-D4 in C-PCM water, in PySCF, 4 runs (14 to 24 atoms): 173 to 491 s each on 8 vCPUs (AMD EPYC, Intel Xeon).", "vibrations by B3LYP-D4 in C-PCM water, in PySCF, 6 runs (14 to 24 atoms): 196 to 1,248 s each on 16 vCPUs (AMD EPYC, Intel Xeon).", "def2-TZVPD single points in PySCF, in four functionals in SMD water, and in ωB97M-V also in C-PCM and a vacuum, 12 runs (7 to 24 atoms): 45 to 1,199 s each on 4 vCPUs (AMD EPYC).", "search by a learned potential (OrbMol-v2) plus a model of solvation, 3 runs (11 to 14 atoms): 157 to 210 s each on 16 vCPUs (AMD EPYC).", "relaxation of the lowest candidates by B3LYP-D4 in C-PCM water, in PySCF, 4 runs (7 to 13 atoms): 19 to 184 s each on 4 vCPUs (AMD EPYC).", "vibrations by B3LYP-D4 in C-PCM water, in PySCF, 4 runs (7 to 13 atoms): 32 to 272 s each on 4 vCPUs (AMD EPYC).", "search by a learned potential (OrbMol-v2) plus a model of solvation, 2 runs (7 to 8 atoms): 22 to 161 s each on 4 vCPUs (AMD EPYC)."]}